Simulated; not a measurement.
{"formula": "Cs4TeSe", "space_group": "P4/mmm", "property": "spin–orbit splittings at the band edges", "method": {"name": "r²SCAN with spin–orbit coupling", "program": "dft", "known_error": "In our tests on 11 semiconductors with no atom heavier than tellurium, r²SCAN's split-off energies were typically 5% under the measured ones (in Carrier and Wei, arXiv:cond-mat/0403409), while its gaps are usually too narrow, and its spin splittings have had only one test against measurement (Sakano et al., arXiv:1205.3005)."}, "notes": ["The bands, and so the gap, were made self-consistent with spin–orbit coupling, with no atom moved.", "The crystal has an inversion, which with time reversal keeps every level twofold, so no band's spins are split.", "The remaining notes are on the crystal's structure and ground state.", "The gap in r²SCAN+rVV10 is typically 20 to 30% too narrow, by our tests."], "values": {"r²SCAN_gap_without_the_coupling_eV": 2.17, "r²SCAN_gap_with_the_coupling_eV": 2.08, "valence_top_at": "Γ", "conduction_bottom_at": "Γ", "valence_spin_splitting_meV": 0, "valence_spin_splitting_coefficient_α_eV_Å": 0, "conduction_spin_splitting_meV": 0, "conduction_spin_splitting_coefficient_α_eV_Å": 0}, "structure": {"cell": {"a": 6.062, "c": 8.664}, "sites": [["Cs", "4i", 0, 0.5, 0.2635], ["Te", "1a", 0, 0, 0], ["Se", "1d", 0.5, 0.5, 0.5]], "relaxed_in": "r²SCAN+rVV10", "starting_structure": "a calculated one from the Open Quantum Materials Database"}, "ground_state": {"method": "r²SCAN+rVV10", "program": "dft", "energy_above_hull_meV_per_atom": 25, "magnetic_order": "none"}, "notes_on_the_results": {"notes": ["Without the coupling, neither edge is a threefold level that lies clear of the other bands, so no split-off energy is given."]}, "run_times": {"this_property": ["r²SCAN single point, 2 runs (6 atoms): 4 s (36 k-points) and 10 s (108 k-points) on 4 vCPUs (Intel Xeon).", "r²SCAN single point with band energies, 2 runs (6 atoms, 36 k-points): 11 s (bands at 64 k-points) and 17 s (bands at 22 k-points) on 4 vCPUs (Intel Xeon).", "r²SCAN+SOC single point with band energies (6 atoms, 36 k-points, with a search for the band edges over many further k-points): 9 s on 16 vCPUs (AMD EPYC).", "Together these used 5.2 vCPU-minutes."]}}